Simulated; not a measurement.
{"formula": "NaYO2", "space_group": "C2/c", "property": "surface energy and band edges", "of": {"face": "(2 4 -1)", "termination": "NaYO2, with NaYO2 at 2.34 Å beneath it as cut"}, "method": {"name": "r²SCAN on a slab, with HSE06 for the band edges that are marked so", "program": "dft", "known_error": "In our tests on ten faces, ionisation energies were on average 0.4 eV off in HSE06 and 0.8 in r²SCAN, and up to 1.1 and 1.7 too low (MgO), and seven faces' affinities 0.3 and 0.4 eV off on average, and up to 0.9 and 1.2; the surface energy is untested."}, "notes": ["The band edges are the crystal's own, and leave out the face's states in the gap.", "The cut breaks 8.6 Na–O (2.38 to 2.42 Å) and 8.6 Y–O (2.29 to 2.30 Å) bonds per nm², for the two new faces together.", "The slab is bare and stoichiometric. A learned potential (PET-OMat) chose its cut and starting positions, from which r²SCAN relaxed it, with its middle held. A reconstruction may have been missed.", "The remaining notes are on the crystal's structure and ground state.", "The gap in r²SCAN is typically 20 to 30% too narrow, by our tests."], "caution": "Some of these results are doubtful; see the notes after them.", "values": {"surface_energy_J_per_m2": 0.84, "ionisation_energy_eV": 4.91, "electron_affinity_eV": -0.16, "ionisation_energy_hse06_eV": 5.56, "electron_affinity_hse06_eV": -0.4, "gap_at_face_eV": 3.79, "filled_surface_states_above_valence_top_eV": 0.28, "empty_surface_states_below_conduction_bottom_eV": 1.01, "tensile_surface_stress_averaged_over_directions_N_per_m": 1.7, "outer_atoms_move_out_from_slab_middle_A": {"O": {"least": -0.09, "greatest": 0.06}, "Na": 0.09, "Y": -0.08}}, "structure": {"cell": {"a": 6.62, "b": 13.194, "c": 5.931, "beta": 122.95}, "sites": [["Na", "4e", 0, 0.0557, 0.25], ["Na", "4e", 0, 0.8196, 0.25], ["Y", "4e", 0, 0.3068, 0.25], ["Y", "4e", 0, 0.5673, 0.25], ["O", "8f", 0.2072, 0.4366, 0.2082], ["O", "8f", 0.2294, 0.3119, 0.7096]], "relaxed_in": "r²SCAN", "starting_structure": "a measured one from the Crystallography Open Database", "slab": {"atoms": 128, "thickness_A": 18.7, "surface_cell": {"a": 9.96, "b": 10.54, "gamma": 62.5}}}, "ground_state": {"method": "r²SCAN", "program": "dft", "energy_above_hull_meV_per_atom": 0, "magnetic_order": "none"}, "notes_on_the_results": {"notes": ["The lowest of the face's empty states lies only 0.85 eV under the vacuum level, and so may reach well outside the face."]}, "run_times": {"this_property": ["The learned potential PET-OMat, first guess at the structure, which DFT may not use (16 atoms): 8 s on 4 vCPUs (AMD EPYC).", "The learned potential PET-OMat, screening and relaxations of candidate slabs, 3 runs (at most 128 atoms): from 52 s (1 face) to 4.1 min (17 faces) on 16 vCPUs, summing to 6.6 min.", "r²SCAN relaxation in a fixed cell, 6 runs (cell with vacuum): from 14 s (32 atoms, 9 k-points, 4 steps) to 56 s (128 atoms, 4 k-points, 4 steps) on 16 vCPUs (Intel Xeon), summing to 3.3 min.", "r²SCAN single point, 7 runs (cell with vacuum): from 12 s (32 atoms, 12 k-points) to 62 s (128 atoms, 6 k-points) on 16 vCPUs, summing to 3.6 min.", "r²SCAN single point, 5 runs: from 14 s (16 atoms, 60 k-points) to 59 s (48 atoms, 4 k-points, cell with vacuum) on 4 vCPUs (Intel Xeon), summing to 2.5 min.", "r²SCAN single point with band energies, 3 runs (cell with vacuum): from 76 s (80 atoms, 12 k-points, bands at 20 k-points) to 2.8 min (128 atoms, 6 k-points, bands at 14 k-points) on 16 vCPUs (Intel Xeon), summing to 5.4 min.", "r²SCAN single point with band energies, 2 runs (16 atoms, bands at 1 k-point): 17 s (36 k-points) and 17 s (40 k-points) on 4 vCPUs (Intel Xeon).", "HSE06 single point with band energies (16 atoms, 36 k-points, bands at 2 k-points): 21 s on 16 vCPUs (Intel Xeon).", "HSE06 single point, 3 runs (cell with vacuum): from 43 s (32 atoms, 6 k-points) to 2.7 min (80 atoms, 4 k-points) on 16 vCPUs (Intel Xeon), summing to 4.3 min.", "Together these used 6.5 vCPU-hours.", "These runs were for 3 cuts of its faces together."]}}